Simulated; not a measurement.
{"title": "On NiCl₂(10-14) with one added NiCl₂ unit, one Ni atom takes 2 CH₃ in exchange for the surface's halide", "sort": "ligand exchange", "process": "A model of a step in thermal atomic layer etching. Materials and reagents are varied systematically, so this pair needn't be a known or workable etch.", "surface": "NiCl₂(10-14) with one added NiCl₂ unit. The reacting atom is the added Ni. As prepared it has 4 Cl as neighbours, of which 1 Cl is terminal. But the starting surface here is a rebuilt form that a search found, 0.07 eV below the prepared one in r²SCAN+rVV10, in which the Ni atom has moved 2.9 Å and has 4 Cl as neighbours.", "notation": "Each energy is that of its equation's right side less the left, so it's negative where energy is released. What isn't in square brackets is a gas.", "series": [{"series": "On chlorides, heavier halides and chlorinated surfaces, a metal atom takes 2 CH₃ in exchange for the surface's halide", "what_changes": "the surface", "here": "NiCl₂(10-14) with one added NiCl₂ unit"}, {"series": "On NiCl₂(10-14) with one added NiCl₂ unit, one Ni atom takes 2 of an anionic ligand in exchange for the surface's halide", "what_changes": "the ligand", "here": "CH₃"}, {"series": "On NiCl₂(10-14) with one added NiCl₂ unit, one Ni atom takes one CH₃ after another", "what_changes": "their number", "here": 2}, {"series": "On chlorides, heavier halides and chlorinated surfaces, a metal atom takes as many CH₃ as its valence", "what_changes": "the surface", "here": "NiCl₂(10-14) with one added NiCl₂ unit"}], "method": {"slab": "The slab was cut from the crystal, at r²SCAN+rVV10's lattice, as a stoichiometric and nonpolar one whose ending the learned potential PET-MAD chose. Both its sides were relaxed in r²SCAN+rVV10 before its lowest atoms were held. One formula unit was then put on top, in the lowest place that the potential found, as a model of a rough surface. Its ions start in high spin, all parallel. The searches for lower electronic states keep that order, and no Hubbard U is used. For this record DFT relaxed all but the 18 held atoms of the slab's 75 (Ni₂₅Cl₅₀), in a periodic cell of 12.48 by 12.48 Å at 112° (1.44 nm²) that is 30 Å high.", "dft": "Plane-wave PAW DFT in our DFT code, with a cutoff of 570 eV (around which the plane waves fade out), the Γ point alone, Gaussian smearing of 0.02 eV and a dipole correction. Each gas is one molecule in a box, at the same cutoff. Structures were converged on r²SCAN+rVV10's own forces, to 0.03 eV/Å unless a doubt says otherwise, by our optimiser, in which a learned potential only chooses the next point. Each energy is then a single point with a search for lower electronic states, magnetic ones included. The values in HSE06-D3(BJ), rev-vdW-DF2, RPBE and ωB97M-V are such single points on r²SCAN+rVV10's structures, and not those methods' own minima or saddles. RPBE has no dispersion term, so can put a state that dispersion binds, as it does a large adsorbed molecule, far too high. The values on a finer k-mesh are single points on the same structures.", "search": "Each changed surface was searched with the potential PET-MAD-S 1.6, learned from r²SCAN without spin, with D3(BJ) added, in 288 to 576 relaxations from random starts, short hot dynamics, ligands placed anew and hops of anions. That potential was shown Mg in place of Ni, and Zn for the reacting atom, and in a second search Ni itself there, for low spin. The lowest forms were then annealed and ranked again by a second learned potential, for further starts. Only forms in which every ligand is whole and bonded to the reacting atom, and no other metal atom has moved by over 1.6 Å, were counted. Those counts include a deeper search, from new starts and with more moves of anions, for the surface with 2 CH₃ on its Ni atom and 2 Cl fewer and the surface without its Ni atom and 2 Cl. The vacancy was also searched without the limit on moves, which gained 0.1 eV at most. More starts were then made from these states' forms and their relatives' (with other ligands, or more or fewer, on this slab or a like one), and most were first relaxed and ranked with a second learned potential. Such a start led DFT to the given form of [the starting surface]. This record's counts and times leave out that ranking, and the starts that weren't kept. Molecules' shapes and spins were searched with the learned potential OrbMol-v2. DFT relaxed the lowest one or few of each, and its own lowest is given. A lower form may exist.", "crystal": "The bulk crystal is NiCl₂ in the space group R-3m, relaxed in r²SCAN+rVV10, with a 7×7×7 mesh of k-points. It starts as a ferromagnet, and its largest moment in μB ends at 1.7 in HSE06-D3(BJ), 1.5 in RPBE, 1.4 in rev-vdW-DF2, 1.6 in r²SCAN+rVV10 and 1.7 in ωB97M-V."}, "known_errors": ["This sort missed our check against the temperatures at which chlorosilanes and TiCl₄ begin to etch fluoride powders, which tests only an order. Over 17 cases, the energy of an atom's whole removal from one flat face in r²SCAN+rVV10 put 28 of 38 like pairs (74%) in the measured order, where the mark was 75% and chance gives 50%. Those cases rest on seven slabs, and no other ligand or sort of surface was tested.", "A search with twice the effort and another seed led DFT to a form of one of the changed surfaces over 0.1 eV lower in 11 of 46 repeated cases (by up to 1.33 eV). Those repeats were made without any deeper search. On halides, slabs with 1.5 to 2.1 times the atoms changed 12 cases' energies by 0.076 eV on average (2.1% of their mean size), and by at most 0.22. VASP, on the same structures and where it found the same total moments, changed 26 cases' energies by 0.035 eV on average (1.3% of their mean size), and by at most 0.18. A finer k-mesh changed 24 cases' energies by 0.007 eV on average (0.2% of their mean size), and by at most 0.08.", "With two or more ligands on the atom, one search alone can miss a far lower form. ", "Molecules and crystals passed our check of the changes between like cases, against measured or tabulated enthalpies, which include the vibrations that these energies lack. r²SCAN+rVV10's mean errors, with their shares of the enthalpies' mean size, were 0.17 eV (5%) for 19 sublimations of halides, 0.10 eV (9%) for 13 gaseous dimers and adducts, 0.31 eV (33%) for 9 gas reactions that each exchange two to four F for Cl (half of it from InF₃ alone) and 0.33 eV (35%) for 4 reactions that form gaseous acetylacetonates. In the first two groups its values mostly lie above the enthalpies. On r²SCAN+rVV10's structures the four shares were 4, 8, 50 and 52% in HSE06-D3(BJ); 11, 10, 39 and 46% in rev-vdW-DF2; 43, 42, 41 and 53% in RPBE; 4, 5, 35 and 24% in ωB97M-V.", "Energies are electronic ones, extrapolated to no smearing, with no zero-point, thermal or entropy terms and no spin–orbit coupling. They hold for this slab and coverage, and the slab's size wasn't varied for this case.", "These are differences between minima. No barrier was calculated, nor any decomposition of the ligands, and each gas is the one written molecule, though some would condense or form larger ones."], "values": [{"quantity": "energy to take up the last ligand from its acid", "definition": "[the surface with 1 CH₃ on its Ni atom and 1 Cl fewer] + CH₄ → [the surface with 2 CH₃ on its Ni atom and 2 Cl fewer] + HCl", "eV": {"r²SCAN+rVV10": 1.41, "HSE06-D3(BJ)": 1.46, "rev-vdW-DF2": 1.23, "RPBE": 1.21, "r²SCAN+rVV10 on a finer k-mesh": 1.41}, "agreement": "The 3 methods with dispersion agree on the sign, and span 0.23 eV, or 16% of r²SCAN+rVV10's value. RPBE, without dispersion, has the same sign as r²SCAN+rVV10."}, {"quantity": "energy for the atom to leave with its ligands", "definition": "[the surface with 2 CH₃ on its Ni atom and 2 Cl fewer] → [the surface without its Ni atom and 2 Cl] + Ni(CH₃)₂", "eV": {"r²SCAN+rVV10": 1.95, "HSE06-D3(BJ)": 1.55, "rev-vdW-DF2": 1.83, "RPBE": 1.05, "r²SCAN+rVV10 on a finer k-mesh": 1.95}, "agreement": "The 3 methods with dispersion agree on the sign, and span 0.40 eV, or 21% of r²SCAN+rVV10's value. RPBE, without dispersion, has the same sign as r²SCAN+rVV10."}, {"quantity": "energy for the atom to leave as its plain halide", "definition": "[the starting surface] → [the surface without its Ni atom and 2 Cl] + NiCl₂", "eV": {"r²SCAN+rVV10": 1.54, "HSE06-D3(BJ)": 1.44, "rev-vdW-DF2": 1.03, "ωB97M-V": 1.49, "r²SCAN+rVV10 on a finer k-mesh": 1.54}}, {"quantity": "energy of the whole removal from this site", "definition": "[the starting surface] + 2 CH₄ → [the surface without its Ni atom and 2 Cl] + Ni(CH₃)₂ + 2 HCl", "eV": {"r²SCAN+rVV10": 5.19, "HSE06-D3(BJ)": 5.28, "rev-vdW-DF2": 3.94, "RPBE": 3.24, "ωB97M-V": 5.3, "r²SCAN+rVV10 on a finer k-mesh": 5.19}, "agreement": "The 4 methods with dispersion agree on the sign, and span 1.36 eV, or 26% of r²SCAN+rVV10's value. RPBE, without dispersion, has the same sign as r²SCAN+rVV10."}, {"quantity": "energy of the whole removal from the bulk crystal", "definition": "[one Ni atom's share of the bulk crystal] + 2 CH₄ → Ni(CH₃)₂ + 2 HCl", "eV": {"r²SCAN+rVV10": 6.26, "HSE06-D3(BJ)": 6.4, "rev-vdW-DF2": 4.94, "RPBE": 3.99, "ωB97M-V": 6.43}, "agreement": "The 4 methods with dispersion agree on the sign, and span 1.49 eV, or 24% of r²SCAN+rVV10's value. RPBE, without dispersion, has the same sign as r²SCAN+rVV10."}], "notes": ["For the surface with 1 CH₃ on its Ni atom and 1 Cl fewer, a form whose total moment is 2 μB larger lies only 0.02 eV higher in r²SCAN+rVV10. The other methods didn't calculate it.", "With 1 CH₃, the Ni atom has moved 2.6 Å from its place in the rebuilt surface.", "With 2 CH₃, the Ni atom has moved 2.1 Å from its place in the rebuilt surface.", "For Ni(CH₃)₂, a form whose total moment is 2 μB larger lies only 0.15 eV higher in r²SCAN+rVV10. The other methods didn't calculate it.", "In rev-vdW-DF2 a slab has next to no gap where r²SCAN+rVV10 gives it one, so those values are less sure.", "HSE06-D3(BJ)'s values are less sure, since the program warned of the surface with 1 CH₃ on its Ni atom and 1 Cl fewer (dispersion reference change).", "RPBE's values are less sure, since the program warned of the starting surface (lower energy magnetic state)."], "states": {"about": "All of these are r²SCAN+rVV10's, unless a key names another method. An atom's number is its place in the cell, and a bonded neighbour is any atom within about 1.3 times the sum of the covalent radii. Atoms' moments are Hirshfeld's. A slab's gap and edges are those of the whole thin slab at its k-points, surface states and underside included, so they aren't the material's own. Where a molecule has no bound empty level, its LUMO is a state of its box. The dipole is the whole cell's, and is positive where its positive end is on top. Numbers differ from state to state. Positions are those of the reacting atom, its ligands and their bonded neighbours, or of the atoms around a vacancy, with the vacuum along +z.", "each": [{"state": "the starting surface", "formula": "Ni₂₅Cl₅₀", "other_starts_relaxed_by_dft_lie_higher_by_eV": [0.07], "bonded_neighbours_Å": {"Ni73": "Cl74 2.17, Cl75 2.17, Cl66 2.31, Cl57 2.39"}, "bonds_that_tie_it_to_the_surface_Å": {"Ni73": [2.17, 2.17, 2.31, 2.39]}, "bader_charges_e": {"Ni73": 1.08}, "moments_muB": {"cell": 50.0, "Ni73": 1.66, "sizes on the other Ni": "1.59 to 1.62"}, "gap_eV": {"r²SCAN+rVV10": 1.29, "HSE06-D3(BJ)": 3.14}, "band_edges_from_the_vacuum_eV": {"r²SCAN+rVV10": {"highest_filled": -6.88, "lowest_empty": -5.59}, "HSE06-D3(BJ)": {"highest_filled": -7.68, "lowest_empty": -4.53}}, "dipole_e_Å": -0.1, "positions_Å": "Cl57 4.58 16.04 13.82; Cl66 2.78 13.38 14.08; Ni73 3.72 14.78 15.66; Cl74 5.49 13.60 16.13; Cl75 1.97 15.98 16.12"}, {"state": "the surface with 1 CH₃ on its Ni atom and 1 Cl fewer", "formula": "Ni₂₅CH₃Cl₄₉", "other_starts_relaxed_by_dft_lie_higher_by_eV": [0.0, 0.02, 0.05, 0.18, 0.18, 0.24, 0.34], "bonded_neighbours_Å": {"Ni73": "C75 1.89, Cl74 2.17, Cl66 2.35, Cl61 2.35"}, "bonds_that_tie_it_to_the_surface_Å": {"Ni73": [2.17, 2.35, 2.35]}, "ligands'_bonds_to_metal_atoms_Å": ["CH₃: C75–Ni73 1.89"], "rise_from_its_starting_place_Å": -0.27, "bader_charges_e": {"Ni73": 0.73, "C75": -0.16, "sum over the ligands": -0.09}, "moments_muB": {"cell": 48.0, "Ni73": 0.39, "sizes on the other Ni": "1.42 to 1.63"}, "gap_eV": {"r²SCAN+rVV10": 1.13, "HSE06-D3(BJ)": 2.89}, "dipole_e_Å": 0.07}, {"state": "the surface with 2 CH₃ on its Ni atom and 2 Cl fewer", "formula": "Ni₂₅C₂H₆Cl₄₈", "other_starts_relaxed_by_dft_lie_higher_by_eV": [0.0, 0.24, 0.24, 0.53, 0.57, 0.78], "bonded_neighbours_Å": {"Ni73": "C78 1.88, C74 1.89, Cl66 2.45, Cl61 2.49"}, "bonds_that_tie_it_to_the_surface_Å": {"Ni73": [2.45, 2.49]}, "ligands'_bonds_to_metal_atoms_Å": ["CH₃: C74–Ni73 1.89", "CH₃: C78–Ni73 1.88"], "rise_from_its_starting_place_Å": -0.12, "bader_charges_e": {"Ni73": 0.6, "C74": -0.17, "C78": -0.16, "sum over the ligands": -0.34}, "moments_muB": {"cell": 48.0, "Ni73": 0.48, "sizes on the other Ni": "1.35 to 1.62"}, "gap_eV": {"r²SCAN+rVV10": 0.78, "HSE06-D3(BJ)": 2.4}, "band_edges_from_the_vacuum_eV": {"r²SCAN+rVV10": {"highest_filled": -5.71, "lowest_empty": -4.92}, "HSE06-D3(BJ)": {"highest_filled": -6.3, "lowest_empty": -3.9}}, "dipole_e_Å": 0.11, "positions_Å": "Cl61 5.50 11.36 13.82; Cl66 2.73 13.21 13.83; Ni73 4.44 12.81 15.54; C74 5.88 12.53 16.72; H75 6.73 13.10 16.33; H76 5.70 12.83 17.75; H77 6.08 11.46 16.66; C78 3.78 14.12 16.73; H79 2.96 14.63 16.21; H80 3.39 13.60 17.61; H81 4.54 14.83 17.03"}, {"state": "CH₄", "formula": "CH₄", "bonded_neighbours_Å": {"H1": "C2 1.09"}, "bader_charges_e": {"H1": -0.01, "C2": 0.02}}, {"state": "HCl", "formula": "HCl", "bonded_neighbours_Å": {"H1": "Cl2 1.28"}, "bader_charges_e": {"H1": 0.29, "Cl2": -0.29}}, {"state": "the surface without its Ni atom and 2 Cl", "formula": "Ni₂₄Cl₄₈", "other_starts_relaxed_by_dft_lie_higher_by_eV": [0.0], "bonded_neighbours_Å": {"Cl57": "Ni16 2.41, Ni22 2.41, Ni23 2.41", "Cl65": "Ni22 2.30, Ni23 2.30", "Ni22": "Cl64 2.30, Cl65 2.30, Cl46 2.32, Cl55 2.41, Cl57 2.41", "Ni23": "Cl60 2.30, Cl65 2.30, Cl48 2.32, Cl72 2.41, Cl57 2.41", "Cl72": "Ni19 2.41, Ni23 2.41, Ni24 2.41", "Ni24": "Cl60 2.30, Cl61 2.30, Cl58 2.32, Cl72 2.41, Cl59 2.41", "Ni19": "Cl53 2.38, Cl50 2.39, Cl51 2.39, Cl58 2.39, Cl48 2.39, Cl72 2.41"}, "moments_muB": {"cell": 48.0, "sizes on the other Ni": "1.59 to 1.62"}, "gap_eV": {"r²SCAN+rVV10": 1.77, "HSE06-D3(BJ)": 3.66}, "dipole_e_Å": -0.01, "positions_Å": "Ni19 12.09 2.51 11.15; Ni22 6.80 3.92 13.48; Ni23 9.66 1.99 13.48; Ni24 12.52 0.06 13.48; Cl57 9.17 4.35 13.55; Cl65 7.41 1.73 13.86; Cl72 12.03 2.42 13.55"}, {"state": "Ni(CH₃)₂", "formula": "NiC₂H₆", "other_starts_relaxed_by_dft_lie_higher_by_eV": [0.15], "bonded_neighbours_Å": {"Ni1": "C2 1.81, C6 1.81"}, "bader_charges_e": {"Ni1": 0.37, "C2": -0.18, "C6": -0.18}, "homo_lumo_gap_eV": {"r²SCAN+rVV10": 1.86, "HSE06-D3(BJ)": 3.78}, "positions_Å": "Ni1 8.78 7.09 8.49; C2 8.31 8.09 7.06; H3 8.69 7.45 6.24; H4 7.23 8.21 6.97; H5 8.82 9.06 7.04; C6 8.25 7.99 9.97; H7 8.59 7.29 10.75; H8 8.76 8.95 10.08; H9 7.17 8.11 10.02"}, {"state": "NiCl₂", "formula": "NiCl₂", "bonded_neighbours_Å": {"Ni1": "Cl3 2.04, Cl2 2.04"}, "bader_charges_e": {"Ni1": 0.99, "Cl3": -0.49}, "moments_muB": {"molecule": 2.0, "Ni1": 1.55, "Cl2": 0.22, "Cl3": 0.22}}]}, "run_times": ["r²SCAN+rVV10 relaxation in our DFT code, with the learned potential PET-MAD choosing the steps, 20 runs (72 to 81 atoms): 136 to 2,074 s each on 16 vCPUs (AMD EPYC, Intel Xeon, Intel Xeon 6975P-C).", "r²SCAN+rVV10 single point in our DFT code, with a search for lower electronic states, 24 runs (72 to 81 atoms): 109 to 984 s each on 16 vCPUs (AMD EPYC, AMD EPYC 9755, Intel Xeon, Intel Xeon Platinum 8488C).", "search for low forms with the learned potential PET-MAD and D3(BJ), 9 runs (72 to 81 atoms): 484 to 1,600 s each on 16 vCPUs (AMD EPYC, Intel Xeon).", "search for low forms with the learned potential PET-MAD and D3(BJ) (75 atoms): 799 s on 32 vCPUs (AMD EPYC).", "rev-vdW-DF2 single point in our DFT code, with a search for lower electronic states, 4 runs (72 to 81 atoms): 69 to 314 s each on 16 vCPUs (AMD EPYC, AMD EPYC 9755, Intel Xeon).", "RPBE single point in our DFT code, with a search for lower electronic states, 4 runs (72 to 81 atoms): 63 to 156 s each on 16 vCPUs (AMD EPYC, AMD EPYC 9755, Intel Xeon).", "HSE06-D3(BJ) single point in our DFT code, with a search for lower electronic states (75 atoms): 23 s on one H100.", "ωB97M-V single point in our DFT code, with a search for lower electronic states (75 atoms): 65 s on one H100.", "anneals by molecular dynamics, and relaxations with a learned potential, and not DFT, 4 runs (72 to 81 atoms): 59 to 115 s each on one shared H100.", "HSE06-D3(BJ) single point in our DFT code, with a search for lower electronic states, 2 runs (78 to 81 atoms): 1,072 to 1,487 s each on 16 vCPUs (Intel Xeon).", "search for a molecule's low forms with the learned potential OrbMol-v2, 4 runs (2 to 9 atoms): 9 to 57 s each on 8 vCPUs (AMD EPYC).", "r²SCAN+rVV10 relaxation of a molecule in our DFT code, with the learned potential OrbMol-v2 choosing the steps, 5 runs (2 to 9 atoms): 12 to 233 s each on 16 vCPUs (AMD EPYC).", "r²SCAN+rVV10 single point of a molecule in our DFT code, with a search for lower electronic states, 9 runs (2 to 9 atoms): 30 to 309 s each on 8 vCPUs (AMD EPYC, Intel Xeon).", "rev-vdW-DF2 single point of a molecule in our DFT code, with a search for lower electronic states, 4 runs (2 to 9 atoms): 21 to 54 s each on 8 vCPUs (AMD EPYC).", "RPBE single point of a molecule in our DFT code, with a search for lower electronic states, 4 runs (2 to 9 atoms): 9 to 34 s each on 8 vCPUs (AMD EPYC).", "HSE06-D3(BJ) single point of a molecule in our DFT code, with a search for lower electronic states, 3 runs (2 to 9 atoms): 17 to 119 s each on 8 vCPUs (AMD EPYC).", "ωB97M-V single point of a molecule in our DFT code, with a search for lower electronic states, 2 runs (2 to 5 atoms): 60 to 72 s each on 8 vCPUs (AMD EPYC).", "HSE06-D3(BJ) single point in our DFT code, with a search for lower electronic states (72 atoms): 20 s on one H200.", "ωB97M-V single point in our DFT code, with a search for lower electronic states (72 atoms): 67 s on one H200.", "a run of our DFT code that needed more memory (9 atoms): 163 s on 8 vCPUs (AMD EPYC).", "ωB97M-V single point of a molecule in our DFT code, with a search for lower electronic states, 2 runs (3 to 9 atoms): 22 to 29 s each on one H200.", "HSE06-D3(BJ) single point of a molecule in our DFT code, with a search for lower electronic states (3 atoms): 13 s on one H200.", "r²SCAN+rVV10 single point of the bulk crystal in our DFT code, with a search for lower electronic states (3 atoms): 4 s on 16 vCPUs (AMD EPYC).", "rev-vdW-DF2 single point of the bulk crystal in our DFT code, with a search for lower electronic states (3 atoms): 5 s on 16 vCPUs (AMD EPYC).", "RPBE single point of the bulk crystal in our DFT code, with a search for lower electronic states (3 atoms): 4 s on 16 vCPUs (AMD EPYC).", "HSE06-D3(BJ) single point of the bulk crystal in our DFT code, with a search for lower electronic states (3 atoms): 46 s on 16 vCPUs (AMD EPYC).", "ωB97M-V single point of the bulk crystal in our DFT code, with a search for lower electronic states (3 atoms): 14 s on one H200."]}